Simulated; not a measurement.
{"formula": "BaSr2AlO4F", "space_group": "I4/mcm", "property": "point defect", "of": {"defect": "Sr vacancy"}, "method": {"name": "HSE06 supercell at one k-point, with the atoms held where r²SCAN left them after a search in PBEsol, and corrected for its size", "program": "VASP 6.6.1, with our DFT code for the band gap and the permittivities, and pydefect 0.10.1 for the correction", "known_error": "This sort of defect wasn't checked systematically, but donors' levels deeper than 0.1 eV were 0.3 eV from measured ones on average, and anion vacancies' 0.5 eV; it binds localised holes less deeply than our study in r²SCAN, by up to 2 eV in the widest gaps."}, "notes": ["Charges from +2 to −2 were calculated, in a supercell of 72 atoms whose images lie 9.8 Å apart. There, at one mean-value k-point, away from Γ, VASP relaxed 33 defect structures with PBEsol, and then, with r²SCAN, the best at each charge that the defect held. A relaxation stops, often at its first step in the second functional, once it is predicted to gain under 4 meV more in the first or 8 meV in the second, and that gain is counted. One that runs out of steps may have up to 50 meV left. The size correction (after Kumagai and Oba) uses a static permittivity of 12.2 to 13.9 by axis.", "At a charge of 0 or above, the vacancy's holes can bond the anions around it in many ways. So further starting structures brought those anions together, or moved one towards the empty site. The most promising new structures, if any, were also relaxed in r²SCAN, and count where it finds them clearly lower. A still lower one isn't ruled out.", "The remaining notes are on the crystal's structure and ground state.", "The gap in r²SCAN is typically 20 to 30% too narrow, by our tests."], "caution": "Some of these results are doubtful; see the notes after them.", "structure": {"cell": {"a": 6.901, "c": 11.206}, "sites": [["Ba", "4a", 0, 0, 0.25], ["Sr", "8h", 0.1688, 0.6688, 0], ["Al", "4b", 0, 0.5, 0.25], ["O", "16l", 0.1385, 0.6385, 0.3535], ["F", "4c", 0, 0, 0]], "relaxed_in": "r²SCAN", "starting_structure": "a calculated one from the Materials Cloud three-dimensional crystals database, as copied in the data set Massive Atomic Diversity"}, "values": {"host_band_gap_eV": 6.12, "stable_charges": [0, -1, -2], "further_charges_may_be_stable": true, "transition_levels": [{"charges": "0/-1", "above_valence_band_eV": null, "below_conduction_band_eV": null}, {"charges": "-1/-2", "above_valence_band_eV": 1.03, "below_conduction_band_eV": 5.08}]}, "ground_state": {"method": "r²SCAN", "program": "our DFT code", "energy_above_hull_meV_per_atom": 0, "magnetic_order": "none"}, "notes_on_the_results": {"notes": ["VASP then ran HSE06 on two of the defect's structures and on the perfect cell, with the atoms held. Those are the states that were stable in r²SCAN or might become so, and the hybrid hasn't tested any other charge. The valence-band top is the perfect cell's highest level, moved by r²SCAN's step from its k-point to the true top, and the gap of 6.1 eV is HSE06's by our DFT code.", "As the Fermi level rises through the gap, the defect's charge goes from 0 to −1, then −2. (0/−1) isn't settled: at a charge of 0, a further hole may well be held like the one before it, but this method can't show by how much. (−1/−2) lies 1.03 eV above the valence-band top and 5.08 eV below the conduction-band bottom. It isn't known whether the defect can turn positive.", "Counting from the valence-band top, the study from r²SCAN's energies, in the same gap, has (0/−1) not settled; (−1/−2) at 1.62 eV. That study's energy at a charge of −1 isn't plain r²SCAN's, whose self-interaction tends to spread a carrier. The trapped hole's energy is taken from its orbital, as calculated in the same structure without that carrier.", "At a charge of −2, its 6 nearest O (at first 2.50 to 2.69 Å away) move about 0.15 Å outwards, and its 2 nearest F (at first 2.57 Å away) move about 0.1 Å outwards. At a charge of −1, with one unpaired electron and 93% of the atoms' spin on two O, its 6 nearest O (at first 2.50 to 2.69 Å away) move about 0.15 Å outwards, and its 2 nearest F (at first 2.57 Å away) move about 0.1 Å outwards.", "With self-interaction taken out, the study in r²SCAN traps a hole 1.62 eV from the valence-band top, at a charge of −1. Methods can differ by half an eV or more on such a carrier, even on one structure.", "HSE06 often makes so wide a gap too narrow, by a few tenths of an eV or, in the widest, by over 2 eV, so levels may lie further from one edge or both than is given, and one just inside the true gap may be missed."]}, "run_times": {"this_property": ["Our DFT code, r²SCAN single point (18 atoms, 32 k-points): 8 s on 4 vCPUs (AMD EPYC).", "Our DFT code, HSE06 single point with band energies (18 atoms, 3×3×3 k-mesh, bands at 2 k-points): 40 s on 16 vCPUs (AMD EPYC).", "Our DFT code, r²SCAN single point with band energies (18 atoms, 75 k-points, bands at 4 k-points): 9 s on 4 vCPUs (AMD EPYC).", "Our DFT code, r²SCAN DFPT Γ-point phonons, permittivity and Born charges with their ground state (18 atoms, 32 k-points, further k-points of its own for the field's response): 32 s on 16 vCPUs (AMD EPYC).", "pydefect, finite-size charge corrections, 36 runs: 2 to 6 s each on 4 vCPUs, summing to 91 s.", "Its runs, timed or not, include those on the perfect crystal, and the semilocal search for the defect's structures."]}}